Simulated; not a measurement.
{"formula": "GaAlN2", "space_group": "P-4m2", "property": "point defect", "of": {"defect": "interstitial Al"}, "method": {"name": "r²SCAN supercell at one k-point, searched from several starting structures in PBEsol, corrected for its size, and set against HSE06's band edges", "program": "VASP 6.6.1, with our DFT code for the band edges and the permittivity, and pydefect 0.10.1 for the correction"}, "notes": ["Charges from +3 to −3 were calculated, in a supercell of 72 atoms whose images lie 9.9 Å apart. There, at one mean-value k-point, away from Γ, VASP relaxed 20 defect structures with PBEsol, and then, with r²SCAN, the best at each charge that the defect held. A relaxation stops, often at its first step in the second functional, once it is predicted to gain under 4 meV more in the first or 8 meV in the second, and that gain is counted. One that runs out of steps may have up to 50 meV left. The size correction (after Kumagai and Oba) uses a static permittivity of 8.8 to 8.9 by axis.", "The remaining notes are on the crystal's structure and ground state.", "The gap in r²SCAN is typically 20 to 30% too narrow, by our tests."], "caution": "Some of these results are doubtful; see the notes after them.", "structure": {"cell": {"a": 3.139, "c": 4.423}, "sites": [["Ga", "1a", 0, 0, 0], ["Al", "1c", 0.5, 0.5, 0.5], ["N", "2g", 0, 0.5, 0.2609]], "relaxed_in": "r²SCAN", "starting_structure": "a calculated one from the Open Quantum Materials Database"}, "values": {"host_band_gap_eV": 4.17, "stable_charges": [3, 2], "further_charges_may_be_stable": true, "transition_levels": [{"charges": "+3/+2", "above_valence_band_eV": null, "below_conduction_band_eV": null}], "formation_energy_with_fermi_level_at_valence_band_top_eV": {"+3": -0.67, "+2": null}, "formation_energy_with_fermi_level_in_mid_gap_eV": 5.58, "growth_for_these_energies": {"favours_the_defect": "most", "chemical_potentials_from_elements_at_0_K_eV": {"Al": -1.96}, "in_equilibrium_with": ["the phases into which the crystal would decompose, in its place", "elemental Ga", "solid AlN from the Materials Project", "solid GaN from the Materials Project"]}, "opposite_growth": {"chemical_potentials_from_elements_at_0_K_eV": {"Al": -2.23}, "in_equilibrium_with": ["the phases into which the crystal would decompose, in its place", "N₂ gas at 1000 K and 1 bar", "solid AlN from the Materials Project"], "adds_to_formation_energy_eV": 0.28}, "unpaired_electrons": {"+3": 0, "+2": 1}}, "ground_state": {"method": "r²SCAN", "program": "our DFT code", "energy_above_hull_meV_per_atom": 16, "magnetic_order": "none"}, "notes_on_the_results": {"notes": ["Aligned by the mean electrostatic potential, HSE06's valence-band top lies 0.62 eV below r²SCAN's, and its conduction-band bottom 0.18 eV above r²SCAN's, whose gap is 3.37 eV with the supercell's settings. Unless it is said below, a deep level stays put while those edges move, so its depth changes by that edge's shift.", "The charges' crossing (+3/−1) lies 3.62 eV above the valence-band top.", "At a charge of +3, it has 4 N at 1.85 Å. At a charge of −1, it has 3 N at 1.87 to 1.91 Å and 1 Ga at 2.19 Å, and one Ga atom has moved 1.8 Å away from it. At a charge of −2, with one unpaired electron and 41% of the atoms' spin on one Ga, it has 3 N at 1.88 to 1.91 Å and 1 Ga at 2.18 Å, and one Ga atom has moved 1.8 Å away from it. At a charge of +2 the defect has the localised electron. 32% of its orbital is on one Ga, with 44% in all on three N nearby. The Ga's 4 bonds to N, of 1.87 to 2.09 Å, lengthen by between 0.02 and 0.35 Å.", "These energies put the crystal 16 meV per atom above its competing phases of other formulas, which is within the functional's error, so it is taken as level with them, which narrows the chemical potentials' range or fixes them. From its element at 0 K, whatever else that would form, it costs 1.96 eV less.", "The following capture's numbers are only for information, and aren't settled, since the energy of one of its two charges isn't. At a charge of +2 the defect can capture a hole from the valence-band top, which frees 3.13 eV. The atoms then move, by 2.5 amu^½ Å in mass-weighted distance, and give 1.53 eV to phonons, so the emission peaks at 1.59 eV. Of that relaxation, 0.20 eV is the correction for the cell's size, mostly for the ions' polarisation beyond it. The motion and its forces are only those within the cell. By the forces that set off that motion, the phonons' mean energy is 60 meV, and so the Huang–Rhys factor is 26. That makes the band 0.71 eV wide at half its height in the cold, and 0.79 eV at 300 K. The two states' parabolas cross 0.41 eV up, which is the classical barrier to capture without light. Any error in HSE06's gap passes into these energies.", "At a charge of +2 the electron is loosely trapped. In our tests such ones came out up to 1.1 eV deeper than in HSE06, so that charge's energy and levels aren't settled. Whether a charge more negative than +2 is stable isn't known, since that turns on an energy that this method can't give.", "These numbers aren't settled, and are only for information. With the Fermi level at the valence-band top, the formation energy came out at 2.46 eV at a charge of +2, 6.59 eV at +1, 10.07 eV at 0, 13.79 eV at −1, 17.93 eV at −2 and 24.55 eV at −3. A localised carrier's energy is from an orbital of the distorted cell without it, and moves with its band edge from r²SCAN to HSE06. Counted from the valence-band top, the runs put the level (+3/+2) at 3.13 eV, the level (+2/−1) at 3.78 eV and the level (−1/−2) at 4.13 eV.", "N₂ is taken as no richer than at 1000 K and 1 bar, and all else is at 0 K. With the Fermi level less than 0.22 eV above the valence-band top its energy is below zero, so it would form until it had pushed the Fermi level back.", "The size correction reaches 2.8 eV, so the energy at a charge of +3 is less sure. Each charge's spin was chosen at a k-point that splits degenerate levels, and in PBEsol unless another came close there, so a higher one may be the true one. Only its likeliest places were calculated, so a lower one may have been missed. Only the nearest neighbours are listed, so longer bonds may be left out. HSE06 often makes so wide a gap too narrow, by a few tenths of an eV or, in the widest, by over 2 eV, so levels may lie further from one edge or both than is given, and one just inside the true gap may be missed. The edges' error also passes into the formation energies of charged states, and of those with a shallow or localised carrier.", "The remaining notes are on the crystal's structure and ground state.", "Another structure of this formula, one from the Materials Project in space group P3m1, lies 8 meV per atom below the crystal."], "on_the_method": {"known_error": "This sort of defect wasn't checked systematically, but donors' levels deeper than 0.1 eV were 0.4 eV from measured ones on average, and anion vacancies' 0.6 eV; formation energies were 0.5 eV off for Schottky and Frenkel pairs, nearly all in halides, and a like calculation of neutral oxygen vacancies was 0.8 eV off."}}, "run_times": {"this_property": ["Our DFT code, r²SCAN single point (4 atoms, 192 k-points): 4 s on 4 vCPUs (Intel Xeon).", "Our DFT code, HSE06 single point with band energies (4 atoms, 108 k-points, bands at 1 k-point): 6 s on 16 vCPUs (Intel Xeon).", "Our DFT code, r²SCAN single point with band energies (4 atoms, 567 k-points, bands at 4 k-points): 5 s on 4 vCPUs (Intel Xeon).", "Our DFT code, r²SCAN DFPT Γ-point phonons, permittivity and Born charges with their ground state (4 atoms, 192 k-points, further k-points of its own for the field's response): 11 s on 4 vCPUs (AMD EPYC).", "pydefect, finite-size charge corrections, 26 runs: 2 to 4 s each on 4 vCPUs (AMD EPYC), summing to 59 s.", "Its runs, timed or not, include those on the perfect crystal, and any on an element, but not those behind its hull of competing phases."]}}